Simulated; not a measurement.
{"formula": "Sr3Pd4In4", "space_group": "Immm", "property": "electric field gradients and quadrupole couplings", "method": {"name": "r²SCAN", "program": "our DFT code", "known_error": "In our tests on 74 crystals, 83 quadrupole couplings of various elements lay typically 10% from the measured ones, and within 25% four times in five, though small ones can be far off."}, "notes": ["The gradients are for atoms at rest. Vzz is the tensor's principal value of largest size. A coupling is the size of eQVzz/h, for the isotope's tabulated quadrupole moment Q (Stone, IAEA, INDC(NDS)-0833, 2021). A site's number counts its element's sites in the structure's order.", "Spin–orbit coupling is left out, which can move the gradients at and beside In. In our tests it moved some heavy elements' by next to nothing, and Bi's in Bi₂Se₃ by over half."], "caution": "Some of these results are doubtful; see the notes after them.", "values": {"sites": {"Sr1": {"Vzz_1e21_V_per_m2": -0.84, "asymmetry": 0.62, "isotope": "87Sr", "quadrupole_coupling_size_MHz": 6.16, "highest_NQR_line_MHz": 0.994}, "Sr2": {"Vzz_1e21_V_per_m2": -5.44, "asymmetry": 0.03, "isotope": "87Sr", "quadrupole_coupling_size_MHz": 40.1, "highest_NQR_line_MHz": 6.68}, "Pd1": {"Vzz_1e21_V_per_m2": 11.3, "asymmetry": 0.84, "isotope": "105Pd", "quadrupole_coupling_size_MHz": 180, "highest_NQR_line_MHz": 48.9}, "Pd2": {"Vzz_1e21_V_per_m2": 6.03, "asymmetry": 0.09, "isotope": "105Pd", "quadrupole_coupling_size_MHz": 96.2, "highest_NQR_line_MHz": 28.8}, "In": {"Vzz_1e21_V_per_m2": -7.1, "asymmetry": 0.44, "Vzz_axis": "at 29° to its shortest bond (to Pd)", "isotope": "115In", "quadrupole_coupling_size_MHz": 133, "highest_NQR_line_MHz": 21.7}}}, "structure": {"cell": {"a": 4.426, "b": 7.906, "c": 15.041}, "sites": [["Sr", "2a", 0, 0, 0], ["Sr", "4j", 0.5, 0, 0.3807], ["Pd", "4h", 0, 0.1923, 0.5], ["Pd", "4i", 0, 0, 0.2185], ["In", "8l", 0, 0.3038, 0.3265]], "relaxed_in": "r²SCAN", "starting_structure": "a calculated one from the Alexandria database"}, "ground_state": {"method": "r²SCAN", "program": "our DFT code", "energy_above_hull_meV_per_atom": 13, "magnetic_order": "none"}, "notes_on_the_results": {"notes": ["By Löwdin's projections, In's p orbital along the axis of Vzz holds 0.77 electrons, and the two across it 0.67 each on average. These counts move charge from anions to cations, so they compare only between sites with like neighbours, and to about 0.03 electron. In our tests an imbalance of under 0.2 electron followed the gradient poorly.", "The gradient at Pd1 and Pd2 is what is left of large parts that cancel. In our repeats of gradients over 0.3 × 10²¹ V/m² that passed our other checks, our DFT code's and VASP's sizes differed by over a quarter at 3 of 36 sites of Pd and 12 of 55 of Pt.", "At Sr1, Sr2, Pd1 and Pd2, a coarser mesh of k-points may change the gradient by up to a quarter, or by 0.04 × 10²¹ V/m² where it is small.", "Where the asymmetry is near 1, Vzz's sign and axis say little."]}, "run_times": {"this_property": ["Our DFT code, r²SCAN single point with electric field gradients, 2 runs (11 atoms): 13 s (384 k-points) and 19 s (960 k-points) on 16 vCPUs (AMD EPYC).", "Our DFT code, r²SCAN single point (11 atoms, 384 k-points): 19 s on 16 vCPUs (AMD EPYC).", "Together these used 14 vCPU-minutes."]}}